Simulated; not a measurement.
{"material": "PbZrO₃/BaZr₀.₇₅Ti₀.₂₅O₃ on PbZrO₃(001)", "family": "junctions of perovskite oxides", "design": {"substrate": "PbZrO3", "face": "001", "first": "PbZrO3", "second": "BaZr0.75Ti0.25O3"}, "junction": "PbZrO₃/BaZr₀.₇₅Ti₀.₂₅O₃ on PbZrO₃(001)", "structure": "perovskite", "substrate": "PbZrO₃", "face": "(001)", "method": {"program": "dft", "version": "0.2.0 for most permittivities and relaxations of superlattices", "settings": "PAW at 520 eV. Each layer is relaxed in r²SCAN as a strained bulk crystal. Its band edges are those of a dielectric-dependent hybrid, which is PBE0 with its share of exact exchange set once to the inverse of the layer's electronic permittivity in r²SCAN. r²SCAN adds the shifts from a finer k-mesh and from spin–orbit coupling. The potentials at the atoms of an r²SCAN superlattice line up the two layers, whose middles are held while the interfaces relax, and the barriers are the mean of its two interfaces'."}, "check_against_measurements": {"summary": "The barrier for holes was compared with five measured junctions (Schafranek et al., 2011; Treske et al., 2015; Baniecki et al., 2017; Kim et al., 2019; Hoffmann et al., 2026), which are too few for a verdict. Two of the five are photoemission values that their authors think 0.3 and 0.4 eV too small, and two more junctions were left out since laboratories disagree. Its mean error was 0.58 eV in a value, more than the measured values' mean size of 0.34 eV, and 0.43 eV in a change between two junctions, which beats predicting no change (0.73 eV) only through one of the five. Two barriers calculated as 1.1 eV were measured as 0.16 and 0.30 eV, and one calculated as −0.54 eV as 0.15 eV. HSE06, which hadn't been chosen beforehand, did better on the same five, with 0.37 eV in a value and 0.16 eV in a change. The barrier for electrons did worse than predicting no change, with a mean error of 1.2 eV on six junctions, whose values were derived from valence offsets and gaps, or from tunnelling fits that their authors call underestimates (Kim et al., 2017 and 2019; Cho et al., 2021). Alloys and the gaps are unchecked.", "properties": {"barrier for holes": {"bar": "missed, with too few cases, an error in a change of 0.43 eV, against a bar of 0.35 and 0.73 for predicting no change, and an error in a value of 0.58 eV, against a bar of 0.17", "least_change_taken_as_resolved": "0.75 eV"}}, "failed": {"barrier for electrons": "an error in a change of 0.83 eV, against a bar of 0.13 and 0.27 for predicting no change"}}, "warnings": "An alloy is one small ordered cell, the interfaces are undoped, and the atoms don't vibrate. Whether a layer could be grown, or would relax its strain, separate or take another structure, is untested. Each bulk layer keeps a centre of inversion, so a ferroelectric is calculated unpolarised. The superlattice's free planes can polarise. In five junctions with a titanate, barring their moves in the plane changed the r²SCAN line-up by up to 0.05 eV. Relaxed in the DFT code's r²SCAN, eleven alloys' lattice constants lay from 0.1% below to 0.8% above the interpolated ones, so an alloy's strains can be out by that much. Two B cations in equal amounts are in rock-salt order, whose gap may be far from a random alloy's. The layers share an AO plane at one interface and a BO₂ plane at the other, and the barriers are the mean of the two. Those planes leave no charge even where the cations' valences differ, so any electron gas is left out.", "definitions": "The barrier for electrons is the second layer's conduction edge less the first's, and that for holes is the first's valence edge less the second's. Of the four methods, the last is the result, and the only one that the check against measurements speaks of. The substrate only sets the lattice in the plane. Strain is positive under tension, against a lattice that in an alloy is interpolated linearly between calculated ones.", "barriers_from_the_first_layer_into_the_second_eV": {"r²SCAN": {"electrons": -0.818, "holes": 0.551}, "HSE06": {"electrons": -0.608, "holes": 0.83}, "dielectric-dependent hybrid": {"electrons": -0.508, "holes": 0.977}, "that hybrid with spin–orbit coupling": {"electrons": -0.168, "holes": 0.962}}, "calculated_alignment": "staggered (type II)", "layers": [{"material": "PbZrO₃", "is_an_ordered_model_of_an_alloy": false, "strains_along_the_cell_vectors_in_the_plane_percent": [0.0, 0.0], "principal_strains_in_the_plane_percent": [0.0, 0.0], "strain_along_the_growth_percent": -0.1, "mean_bonds_A": {"Zr–O": 2.107}, "mean_B_O_B_angles_degrees": {"in the plane": 157.4, "across the plane": 157.4}, "electronic_permittivity_r2scan": 5.93, "share_of_exact_exchange": 0.169, "orbitals_of_the_edges_r2scan": {"valence": {"O 2p": 0.764, "Pb 6s": 0.226, "Pb 6p": 0.005}, "conduction": {"O 2s": 0.13, "O 2p": 0.056, "Zr 4s": 0.01, "Zr 5s": 0.012, "Zr 4d": 0.181, "Pb 6p": 0.611}}, "gap_eV": {"r²SCAN": 3.12, "HSE06": 3.706, "dielectric-dependent hybrid": 3.826, "that hybrid with spin–orbit coupling": 3.495}, "structure_before_relaxing_A": {"symbols": ["O", "O", "O", "O", "O", "O", "O", "O", "O", "O", "O", "O", "Zr", "Zr", "Zr", "Zr", "Pb", "Pb", "Pb", "Pb"], "cell": [[5.846, 0.0, 0.0], [0.0, 5.846, 0.0], [0.0, 0.0, 8.267]], "positions": [[1.31535, 1.60765, -0.206687], [4.23835, 1.31535, 0.206687], [1.60765, 4.53065, -0.206687], [4.53065, 4.23835, 0.206687], [0.292283, 0.0, 2.06675], [2.630717, 2.923, 2.06675], [1.31535, 1.60765, 4.340187], [4.23835, 1.31535, 3.926813], [1.60765, 4.53065, 4.340187], [4.53065, 4.23835, 3.926813], [-0.292283, 0.0, 6.20025], [3.215283, 2.923, 6.20025], [0.0, 0.0, 0.0], [2.923, 2.923, 0.0], [0.0, 0.0, 4.1335], [2.923, 2.923, 4.1335], [2.923, 0.0, 2.06675], [0.0, 2.923, 2.06675], [2.923, 0.0, 6.20025], [0.0, 2.923, 6.20025]]}, "structure_after_relaxing_A": {"symbols": ["O", "O", "O", "O", "O", "O", "O", "O", "O", "O", "O", "O", "Zr", "Zr", "Zr", "Zr", "Pb", "Pb", "Pb", "Pb"], "cell": [[5.846, 0.0, 0.0], [0.0, 5.846, 0.0], [0.0, 0.0, 8.258414]], "positions": [[1.268742, 1.652184, 7.945999], [4.191742, 1.270816, 0.312415], [1.654258, 4.575184, 7.945999], [4.577258, 4.193816, 0.312415], [0.409885, 0.046191, 2.064603], [2.513115, 2.969191, 2.064603], [1.268742, 1.652184, 4.441622], [4.191742, 1.270816, 3.816792], [1.654258, 4.575184, 4.441622], [4.577258, 4.193816, 3.816792], [5.436115, -0.046191, 6.19381], [3.332885, 2.876809, 6.19381], [0.0, -0.0, 0.0], [2.923, 2.923, 0.0], [0.0, -0.0, 4.129207], [2.923, 2.923, 4.129207], [2.966443, -0.073087, 2.064603], [-0.043443, 2.849913, 2.064603], [2.879557, 0.073087, 6.19381], [0.043443, 2.996087, 6.19381]]}}, {"material": "BaZr₀.₇₅Ti₀.₂₅O₃", "is_an_ordered_model_of_an_alloy": true, "strains_along_the_cell_vectors_in_the_plane_percent": [-0.44, -0.44], "principal_strains_in_the_plane_percent": [-0.44, -0.44], "strain_along_the_growth_percent": 0.33, "mean_bonds_A": {"Zr–O": 2.097, "Ti–O": 2.004}, "mean_B_O_B_angles_degrees": {"in the plane": 175.3, "across the plane": 180.0}, "electronic_permittivity_r2scan": 4.79, "share_of_exact_exchange": 0.209, "orbitals_of_the_edges_r2scan": {"valence": {"O 2p": 0.997}, "conduction": {"O 2p": 0.011, "Zr 4d": 0.289, "Ti 3d": 0.697}}, "gap_eV": {"r²SCAN": 2.853, "HSE06": 3.927, "dielectric-dependent hybrid": 4.296, "that hybrid with spin–orbit coupling": 4.289}, "structure_before_relaxing_A": {"symbols": ["O", "O", "O", "O", "O", "O", "O", "O", "O", "O", "O", "O", "Zr", "Zr", "Zr", "Ti", "Ba", "Ba", "Ba", "Ba"], "cell": [[5.846, 0.0, 0.0], [0.0, 5.846, 0.0], [0.0, 0.0, 8.327142]], "positions": [[1.31535, 1.60765, -0.20816], [4.23835, 1.31535, 0.20816], [1.60765, 4.53065, -0.20816], [4.53065, 4.23835, 0.20816], [0.292326, 0.0, 2.081786], [2.630674, 2.923, 2.081786], [1.31535, 1.60765, 4.371731], [4.23835, 1.31535, 3.955411], [1.60765, 4.53065, 4.371731], [4.53065, 4.23835, 3.955411], [-0.292326, 0.0, 6.245357], [3.215326, 2.923, 6.245357], [0.0, 0.0, 0.0], [2.923, 2.923, 0.0], [0.0, 0.0, 4.163571], [2.923, 2.923, 4.163571], [2.923, 0.0, 2.081786], [0.0, 2.923, 2.081786], [2.923, 0.0, 6.245357], [0.0, 2.923, 6.245357]]}, "structure_after_relaxing_A": {"symbols": ["O", "O", "O", "O", "O", "O", "O", "O", "O", "O", "O", "O", "Zr", "Zr", "Zr", "Ti", "Ba", "Ba", "Ba", "Ba"], "cell": [[5.846, 0.0, 0.0], [0.0, 5.846, 0.0], [-3e-05, -9.7e-05, 8.332316]], "positions": [[1.358465, 1.569162, 8.331956], [4.276736, 1.35849, 0.000306], [1.569234, 4.487413, 8.33201], [4.487506, 4.276741, 0.00036], [0.000416, 1e-06, 2.097406], [2.922608, 2.922929, 2.164565], [1.520556, 1.488883, 4.166448], [4.357054, 1.520523, 4.165921], [1.488916, 4.32538, 4.166395], [4.325415, 4.35702, 4.165869], [5.845555, -9.8e-05, 6.23491], [2.923363, 2.922973, 6.167752], [0.0, 0.0, -0.0], [2.923, 2.923, -0.0], [-1.5e-05, -4.9e-05, 4.166158], [2.922985, 2.922951, 4.166158], [2.922975, -6.3e-05, 2.132161], [-0.0, 2.922934, 2.132158], [2.922995, -3.4e-05, 6.200156], [-2.9e-05, 2.922969, 6.200159]]}}], "superlattice": {"thicknesses_A": {"BaZr₀.₇₅Ti₀.₂₅O₃": 22.9, "PbZrO₃": 26.8}, "atoms_held": [1, 3, 6, 8, 11, 14, 17, 20, 23, 26, 29, 31, 34, 36, 39, 42, 45, 48, 51, 53, 56, 59, 63, 66, 70, 73, 76, 79, 82, 85, 89, 92, 95, 98, 102, 105, 108, 111, 115, 118], "structure_before_relaxing_A": {"symbols": ["O", "O", "O", "O", "O", "O", "O", "O", "O", "O", "O", "O", "O", "O", "O", "O", "O", "O", "O", "O", "O", "O", "O", "O", "O", "O", "O", "O", "O", "O", "O", "O", "O", "Zr", "Zr", "Zr", "Zr", "Zr", "Zr", "Zr", "Zr", "Ti", "Ti", "Ti", "Ba", "Ba", "Ba", "Ba", "Ba", "Ba", "Ba", "Ba", "Ba", "Ba", "Ba", "O", "O", "O", "O", "O", "O", "O", "O", "O", "O", "O", "O", "O", "O", "O", "O", "O", "O", "O", "O", "O", "O", "O", "O", "O", "O", "O", "O", "O", "O", "O", "O", "O", "O", "O", "O", "O", "O", "O", "Zr", "Zr", "Zr", "Zr", "Zr", "Zr", "Zr", "Zr", "Zr", "Zr", "Zr", "Zr", "Zr", "Pb", "Pb", "Pb", "Pb", "Pb", "Pb", "Pb", "Pb", "Pb", "Pb", "Pb", "Pb", "Pb"], "cell": [[5.846, 0.0, 0.0], [0.0, 5.846, 0.0], [-8.2e-05, -0.000267, 49.753714]], "positions": [[1.358412, 1.568992, 49.753354], [1.358465, 1.569162, 8.331956], [1.358435, 1.569065, 16.664272], [4.276706, 1.358393, 8.332622], [4.276676, 1.358296, 16.664938], [1.569181, 4.487243, 49.753408], [1.569234, 4.487413, 8.33201], [1.569204, 4.487316, 16.664326], [4.487476, 4.276644, 8.332676], [4.487446, 4.276547, 16.664992], [0.000416, 1e-06, 2.097406], [0.000386, 5.845904, 10.429722], [0.000356, 5.845807, 18.762038], [2.922608, 2.922929, 2.164565], [2.922578, 2.922832, 10.496881], [2.922548, 2.922735, 18.829197], [1.520556, 1.488883, 4.166448], [1.520526, 1.488786, 12.498764], [1.520496, 1.488689, 20.83108], [4.357054, 1.520523, 4.165921], [4.357024, 1.520426, 12.498237], [4.356994, 1.520329, 20.830553], [1.488916, 4.32538, 4.166395], [1.488886, 4.325283, 12.498711], [1.488856, 4.325186, 20.831027], [4.325415, 4.35702, 4.165869], [4.325385, 4.356923, 12.498185], [4.325355, 4.356826, 20.830501], [5.845555, 5.845902, 6.23491], [5.845525, 5.845805, 14.567226], [2.923363, 2.922973, 6.167752], [2.923333, 2.922876, 14.500068], [2.923303, 2.922779, 22.832384], [-0.0, 0.0, -0.0], [5.84597, 5.845903, 8.332316], [5.84594, 5.845806, 16.664632], [2.92297, 2.922903, 8.332316], [2.92294, 2.922806, 16.664632], [5.845985, 5.845951, 4.166158], [5.845955, 5.845854, 12.498474], [5.845925, 5.845757, 20.83079], [2.922985, 2.922951, 4.166158], [2.922955, 2.922854, 12.498474], [2.922925, 2.922757, 20.83079], [2.922975, 5.845937, 2.132161], [2.922945, 5.84584, 10.464477], [2.922915, 5.845743, 18.796793], [-0.0, 2.922934, 2.132158], [5.84597, 2.922837, 10.464474], [5.84594, 2.92274, 18.79679], [2.922995, 5.845966, 6.200156], [2.922965, 5.845869, 14.532472], [5.845971, 2.922969, 6.200159], [5.845941, 2.922872, 14.532475], [5.845911, 2.922775, 22.864791], [1.268659, 1.651917, 24.666058], [1.26866, 1.651917, 32.924472], [1.26866, 1.651917, 41.182886], [4.191659, 1.270549, 25.290888], [4.191659, 1.270549, 33.549302], [4.191659, 1.270549, 41.807716], [4.191742, 1.270816, 0.312415], [1.654176, 4.574917, 24.666058], [1.654176, 4.574917, 32.924472], [1.654176, 4.574917, 41.182886], [4.577176, 4.193549, 25.290888], [4.577176, 4.193549, 33.549302], [4.577176, 4.193549, 41.807716], [4.577258, 4.193816, 0.312415], [0.409802, 0.045924, 27.043076], [0.409802, 0.045924, 35.30149], [0.409802, 0.045924, 43.559904], [2.513033, 2.968924, 27.043076], [2.513033, 2.968924, 35.30149], [2.513032, 2.968924, 43.559904], [1.268659, 1.651917, 29.420095], [1.268659, 1.651917, 37.678509], [1.268659, 1.651917, 45.936923], [4.191659, 1.270549, 28.795265], [4.191659, 1.270549, 37.053679], [4.191659, 1.270549, 45.312093], [1.654176, 4.574917, 29.420095], [1.654176, 4.574917, 37.678509], [1.654176, 4.574917, 45.936923], [4.577176, 4.193549, 28.795265], [4.577176, 4.193549, 37.053679], [4.577176, 4.193549, 45.312093], [5.436033, 5.799542, 22.913869], [5.436033, 5.799542, 31.172283], [5.436033, 5.799542, 39.430697], [5.436033, 5.799542, 47.689111], [3.332803, 2.876542, 31.172283], [3.332803, 2.876542, 39.430697], [3.332803, 2.876542, 47.689111], [5.845918, 5.845733, 24.978473], [5.845918, 5.845733, 33.236887], [5.845918, 5.845733, 41.495301], [2.922918, 2.922733, 24.978473], [2.922918, 2.922733, 33.236887], [2.922918, 2.922733, 41.495301], [2.923, 2.923, 0.0], [5.845918, 5.845733, 29.10768], [5.845918, 5.845733, 37.366094], [5.845918, 5.845733, 45.624508], [2.922918, 2.922733, 29.10768], [2.922918, 2.922733, 37.366094], [2.922918, 2.922733, 45.624508], [2.966361, 5.772646, 27.043076], [2.966361, 5.772646, 35.30149], [2.966361, 5.772646, 43.559904], [5.802474, 2.849646, 27.043076], [5.802474, 2.849646, 35.30149], [5.802475, 2.849646, 43.559904], [2.879475, 0.07282, 22.913869], [2.879475, 0.07282, 31.172283], [2.879475, 0.07282, 39.430697], [2.879475, 0.07282, 47.689111], [0.04336, 2.99582, 31.172283], [0.04336, 2.99582, 39.430697], [0.04336, 2.99582, 47.689111]]}, "structure_after_relaxing_A": {"symbols": ["O", "O", "O", "O", "O", "O", "O", "O", "O", "O", "O", "O", "O", "O", "O", "O", "O", "O", "O", "O", "O", "O", "O", "O", "O", "O", "O", "O", "O", "O", "O", "O", "O", "Zr", "Zr", "Zr", "Zr", "Zr", "Zr", "Zr", "Zr", "Ti", "Ti", "Ti", "Ba", "Ba", "Ba", "Ba", "Ba", "Ba", "Ba", "Ba", "Ba", "Ba", "Ba", "O", "O", "O", "O", "O", "O", "O", "O", "O", "O", "O", "O", "O", "O", "O", "O", "O", "O", "O", "O", "O", "O", "O", "O", "O", "O", "O", "O", "O", "O", "O", "O", "O", "O", "O", "O", "O", "O", "O", "Zr", "Zr", "Zr", "Zr", "Zr", "Zr", "Zr", "Zr", "Zr", "Zr", "Zr", "Zr", "Zr", "Pb", "Pb", "Pb", "Pb", "Pb", "Pb", "Pb", "Pb", "Pb", "Pb", "Pb", "Pb", "Pb"], "cell": [[5.846, 0.0, 0.0], [0.0, 5.846, 0.0], [-8.2e-05, -0.000267, 49.753714]], "positions": [[1.334669, 1.599949, 49.71447], [1.358465, 1.569162, 8.331956], [1.380976, 1.546249, 16.656294], [4.276706, 1.358393, 8.332622], [4.29944, 1.377114, 16.67609], [1.602588, 4.521622, 49.718032], [1.569234, 4.487413, 8.33201], [1.552043, 4.465144, 16.648348], [4.487476, 4.276644, 8.332676], [4.471121, 4.291666, 16.663119], [0.073724, 0.003, 2.112856], [0.000386, 5.845904, 10.429722], [0.017485, 5.812889, 18.761859], [2.87568, 2.930073, 2.199097], [2.922578, 2.922832, 10.496881], [2.893445, 2.911426, 18.818504], [1.538533, 1.487176, 4.210861], [1.520526, 1.488786, 12.498764], [1.492508, 1.459498, 20.844098], [4.371189, 1.518529, 4.169566], [4.357024, 1.520426, 12.498237], [4.343195, 1.464442, 20.764961], [1.495369, 4.315835, 4.213337], [1.488886, 4.325283, 12.498711], [1.490355, 4.287054, 20.843022], [4.335873, 4.362516, 4.170906], [4.325385, 4.356923, 12.498185], [4.331704, 4.293559, 20.758571], [5.845978, 5.847307, 6.244416], [5.845525, 5.845805, 14.567226], [2.940022, 2.923114, 6.182708], [2.923333, 2.922876, 14.500068], [3.02973, 2.770578, 22.800386], [0.002274, 0.040263, 0.013402], [5.84597, 5.845903, 8.332316], [5.850033, 5.844133, 16.665788], [2.92297, 2.922903, 8.332316], [2.923253, 2.926016, 16.649442], [5.830265, 5.84481, 4.17743], [5.845955, 5.845854, 12.498474], [5.883307, 5.886447, 20.833054], [2.892042, 2.921767, 4.194914], [2.922955, 2.922854, 12.498474], [2.958226, 3.013577, 20.785806], [2.919284, 5.848776, 2.166524], [2.922945, 5.84584, 10.464477], [2.936524, 5.876637, 18.794576], [-0.005669, 2.923286, 2.167352], [5.84597, 2.922837, 10.464474], [5.856465, 2.927235, 18.776909], [2.919645, 5.845333, 6.211249], [2.922965, 5.845869, 14.532472], [5.834898, 2.921874, 6.210892], [5.845941, 2.922872, 14.532475], [5.8787, 2.987586, 22.831024], [1.268753, 1.649115, 24.867194], [1.26866, 1.651917, 32.924472], [1.317874, 1.593515, 41.18519], [4.156328, 1.237909, 25.037367], [4.191659, 1.270549, 33.549302], [4.181289, 1.245247, 41.736793], [4.203756, 1.272729, 0.153907], [1.657791, 4.580402, 24.714139], [1.654176, 4.574917, 32.924472], [1.605033, 4.516453, 41.184114], [4.615011, 4.143728, 25.133981], [4.577176, 4.193549, 33.549302], [4.588159, 4.166948, 41.737175], [4.57732, 4.190782, 0.149335], [0.356387, -0.21444, 27.043317], [0.409802, 0.045924, 35.30149], [0.250818, -0.172597, 43.56487], [2.625624, 3.135843, 27.027293], [2.513033, 2.968924, 35.30149], [2.672926, 2.750633, 43.570438], [1.280638, 1.643301, 29.338026], [1.268659, 1.651917, 37.678509], [1.323377, 1.59687, 45.881459], [4.173585, 1.249245, 28.836485], [4.191659, 1.270549, 37.053679], [4.144472, 1.194839, 45.476138], [1.679394, 4.591787, 29.400654], [1.654176, 4.574917, 37.678509], [1.60588, 4.526904, 45.874344], [4.626158, 4.151201, 28.86687], [4.577176, 4.193549, 37.053679], [4.626994, 4.11337, 45.471143], [5.601226, 5.833701, 22.890704], [5.468692, 5.715838, 31.16722], [5.436033, 5.799542, 39.430697], [5.503239, 5.690064, 47.694241], [3.335615, 2.949061, 31.171492], [3.332803, 2.876542, 39.430697], [3.259469, 2.776958, 47.716415], [5.864307, 5.876682, 24.970637], [5.845918, 5.845733, 33.236887], [5.837978, 5.889688, 41.469691], [2.901371, 2.952154, 24.939278], [2.922918, 2.922733, 33.236887], [2.929835, 2.967189, 41.472495], [2.929206, 2.962867, 0.066394], [5.809222, 5.892724, 29.116071], [5.845918, 5.845733, 37.366094], [5.881271, 5.91832, 45.634446], [2.93324, 2.910526, 29.113133], [2.922918, 2.922733, 37.366094], [2.886203, 2.998992, 45.647831], [2.833267, 5.684392, 26.982512], [2.966361, 5.772646, 35.30149], [2.976935, 6.132707, 43.585702], [5.821119, 3.092, 27.017775], [5.802474, 2.849646, 35.30149], [5.788224, 3.203411, 43.583027], [3.06585, 0.317699, 22.810019], [2.840689, 0.015413, 31.153081], [2.879475, 0.07282, 39.430697], [3.018127, 0.302182, 47.719692], [0.000964, 3.093676, 31.143223], [0.04336, 2.99582, 39.430697], [-0.115421, 3.210704, 47.727523]]}}, "run_times": ["r²SCAN relaxation of a strained layer in the DFT code, 4 runs (20 atoms): 27 to 74 s each on 16 vCPUs (AMD EPYC).", "r²SCAN bands and permittivity of a strained layer in the DFT code, 2 runs (20 atoms): 106 to 182 s each on 16 vCPUs (Intel Xeon).", "r²SCAN, HSE06, dielectric-dependent hybrid and spin–orbit levels of a strained layer in the DFT code, 2 runs (20 atoms): 105 to 249 s each on 16 vCPUs (AMD EPYC, Intel Xeon).", "r²SCAN relaxation of the superlattice (120 atoms): 388 s on 16 vCPUs (Intel Xeon)."]}